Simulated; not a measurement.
{"formula": "LiCa2BiSe4", "space_group": "P2/m", "property": "spin–orbit splittings at the band edges", "method": {"name": "r²SCAN with spin–orbit coupling", "program": "dft", "known_error": "In our tests on 11 semiconductors with no atom heavier than tellurium, r²SCAN's split-off energies were typically 5% under the measured ones (in Carrier and Wei, arXiv:cond-mat/0403409), while its gaps are usually too narrow, and its spin splittings have had only one test against measurement (Sakano et al., arXiv:1205.3005)."}, "notes": ["The bands, and so the gap, were made self-consistent with spin–orbit coupling, with no atom moved.", "The crystal has an inversion, which with time reversal keeps every level twofold, so no band's spins are split.", "Coordinates of k are in the reciprocal axes of the conventional cell.", "The remaining notes are on the crystal's structure and ground state.", "Without spin–orbit coupling, the gap in r²SCAN+rVV10 of a compound of Pb, Bi or Po can be far wider than the real one, as it is in PbTe and Bi₂Te₃.", "With spin–orbit coupling a gap in r²SCAN+rVV10 is usually too narrow, so it needn't be nearer the real one than the gap without."], "structure": {"cell": {"a": 7.136, "b": 4.157, "c": 7.141, "beta": 108.86}, "sites": [["Li", "1a", 0, 0, 0], ["Ca", "1f", 0, 0.5, 0.5], ["Ca", "1g", 0.5, 0, 0.5], ["Bi", "1e", 0.5, 0.5, 0], ["Se", "2m", 0.245, 0, 0.756], ["Se", "2n", 0.2469, 0.5, 0.2469]], "relaxed_in": "r²SCAN+rVV10", "starting_structure": "a calculated one from the Alexandria database"}, "values": {"r²SCAN_gap_without_the_coupling_eV": 1.9, "r²SCAN_gap_with_the_coupling_eV": 1.24, "valence_top_at": "Γ", "conduction_bottom_at": "zone-boundary point k = (0, 0, 0.5)", "valence_spin_splitting_meV": 0, "valence_spin_splitting_coefficient_α_eV_Å": 0, "conduction_spin_splitting_meV": 0, "conduction_spin_splitting_coefficient_α_eV_Å": 0}, "ground_state": {"method": "r²SCAN+rVV10", "program": "dft", "energy_above_hull_meV_per_atom": 49, "magnetic_order": "none"}, "notes_on_the_results": {"notes": ["Without the coupling, the conduction edge at the zone-boundary point k = (0, 0, 0.5) has three levels within 1.35 eV. With it, the second pair of levels there lies 1.39 eV higher than the first, and the third 2.11 eV higher. The closest fit to one threefold level has a split-off energy of 1.46 eV. That doesn't count as a value, since levels so far apart may be unrelated, and fit by chance.", "Without the coupling, the valence edge isn't a threefold level that lies clear of the other bands, so it gets no split-off energy."]}, "run_times": {"this_property": ["r²SCAN single point, 2 runs (8 atoms): 11 s (54 k-points) and 16 s (210 k-points) on 4 vCPUs (Intel Xeon).", "r²SCAN single point with band energies, 2 runs (8 atoms, 54 k-points): 23 s (bands at 40 k-points) and 39 s (bands at 114 k-points) on 4 vCPUs (Intel Xeon).", "r²SCAN+SOC single point with band energies (8 atoms, 54 k-points, with a search for the band edges over many further k-points): 12 s on 16 vCPUs (Intel Xeon).", "Together these used 9.1 vCPU-minutes."]}}